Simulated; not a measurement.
{"material": "amorphous Hf₀.₇Sn₀.₃O₂ on Si", "family": "amorphous insulators on silicon, germanium and other cubic channels", "design": {"channel": "Si", "host": "Hf", "guest": "Sn", "share": 0.3, "nitrogen": 0}, "what": "one periodic stack of amorphous Hf₀.₇Sn₀.₃O₂ and Si(001), with two interfaces", "formula": "Hf26Sn11O90Si88", "method": "A stack is periodic, with two abrupt interfaces on Si(001), and has no native oxide, interlayer, hydrogen or fixed charge. The insulator has just enough extra anions to take the electrons of the faces' cut bonds. The insulator was melted and quenched between the faces by the learned potential PET-MAD, with every mass set to 25 u, under restraints that keep the channel whole, its back bonds free of anions, the anions apart and the film unpolarised. Then r²SCAN relaxed it for up to about eight steps at one k-point, with the channel's inner planes held, and lined up the two sides by the potentials at their atoms. The insulator's edges are medians over 6 cells of the glass alone, which PET-MAD quenched and r²SCAN relaxed. They are from PBE0 with 1/ε∞ of exact exchange, in one snapshot of PET-MAD's zero-point and 300 K vibrations. The channel's edges are HSE06's at r²SCAN's lattice, with the valence edge raised as spin–orbit coupling raises r²SCAN's. The code is our DFT code, but for the channel's lattice and spin–orbit shift and the glass's ε∞, which are VASP's.", "check_against_measurements": {"summary": "This method failed its check, against internal photoemission from one group on 12 channels and photoemission from seven groups on silicon. Between channels, a change in the insulator's conduction edge over the channel's valence edge was 0.68 eV off (root mean square), where 0.5 was allowed and predicting no change gives 0.70. A change of insulator was 0.69 eV off for electrons, against 0.64, and 0.87 for holes, against 0.92. Without silica, both were about twice as far off as predicting no change. Against internal photoemission, the conduction edges of insulators other than silica lay 0.5 eV too low on silicon, on average, and 0.5 eV too high on germanium. Barriers for holes were 0.7 eV too high on average, and Al₂O₃'s and HfO₂'s on silicon 0.9 to 2.3 eV too high. Nine of the alloy channels weren't compared, SiGe among them. The channel's gap, which the barrier for electrons subtracts, is unchecked, as are the density, the permittivity and the bonds.", "properties": {}}, "caveats": ["The potential feels no long-range field, and it sets where the ions near the interface end up, and so the interface's dipole. Melting eight pairs again in r²SCAN moved their mean barriers by up to 0.7 eV, and the standard errors leave that out.", "A stack has a gap if r²SCAN gives it over 0.3 eV at its one k-point. The others are averaged in, and the mean is unsound if they are the majority.", "By our own rule, a cell is partly crystallised if its cations' strongest Bragg peak is over half a perfect crystal's. Glassy ones have 0.15 to 0.4 of it, and some lie between.", "The hybrid's gaps of these glasses can miss those of real films by about 2 eV either way. Silica's is 9.9 eV against a measured 8.9 (Afanas'ev and Stesmans, 2000)."], "against_photoemission": "This very pair wasn't compared. In the check's HfO₂ on Si, the insulator's conduction edge over the channel's valence edge is 0.65 eV below the median of 3 series of measurements (whose values span 0.1 eV), and the barrier for holes is 1.12 eV above the median of 6 series of measurements (whose values span 0.6 eV). In the check's Hf₀.₇Si₀.₃O₂ on Si, the insulator's conduction edge over the channel's valence edge is 0.37 eV below the median of 2 series of measurements (whose values span 0.5 eV), and the barrier for holes is 1.20 eV above the median of 2 series of measurements (whose values span 0.6 eV). In the check's Hf₀.₉Si₀.₁O₂ on Si, the insulator's conduction edge over the channel's valence edge is 0.25 eV below one group's measured value, and the barrier for holes is 0.63 eV above one group's measured value. This design may miss by another amount.", "this_stack": {"electron_barrier_ev": 1.64, "hole_barrier_ev": 2.211, "r2scan_gap_at_one_k_point_ev": 0.023}, "mean_of_all_stacks": {"electron_barrier_ev": 1.058, "hole_barrier_ev": 2.794, "percent_with_a_gap": 60.0}, "partly_crystallised": false, "strongest_bragg_peak_of_the_cations": 0.203, "mean_atom_of_the_channel_faces": {"bonds_to_insulator_anions": 2.125, "bonds_to_insulator_cations": 0.062, "bonds_along_the_face": 0.0, "share_with_under_four_bonds": 0.0}, "largest_force_left_ev_angstrom": 0.105, "quench_ps": 13.8, "structure_from_learned_potential": {"lattice_angstrom": [[10.88, 0.0, 0.0], [0.0, 10.88, 0.0], [0.0, 0.0, 31.57]], "sites_fractional": [["Si", 0.0152, 0.0259, 0.4333], ["Si", 0.2245, 0.2309, 0.431], ["Si", 0.9691, 0.4859, 0.4466], ["Si", 0.2874, 0.7478, 0.4364], ["Si", 0.4896, 0.9627, 0.4361], ["Si", 0.7862, 0.2555, 0.4304], ["Si", 0.5302, 0.5263, 0.4297], ["Si", 0.7317, 0.7375, 0.4342], ["Si", 0.1216, 0.3777, 0.387], ["Si", 0.3784, 0.1175, 0.3927], ["Si", 0.1307, 0.8681, 0.3955], ["Si", 0.3854, 0.6251, 0.3846], ["Si", 0.636, 0.3718, 0.3907], ["Si", 0.8844, 0.1224, 0.3831], ["Si", 0.6256, 0.8696, 0.3861], ["Si", 0.8824, 0.6251, 0.392], ["Si", 0.0041, 0.2544, 0.3427], ["Si", 0.25, 0.9964, 0.3478], ["Si", 0.0042, 0.7515, 0.348], ["Si", 0.2507, 0.4995, 0.3452], ["Si", 0.5012, 0.2487, 0.3482], ["Si", 0.7497, 0.9989, 0.3444], ["Si", 0.5022, 0.752, 0.3421], ["Si", 0.755, 0.5019, 0.3465], ["Si", 0.125, 0.125, 0.3015], ["Si", 0.375, 0.375, 0.3015], ["Si", 0.125, 0.625, 0.3015], ["Si", 0.375, 0.875, 0.3015], ["Si", 0.625, 0.125, 0.3015], ["Si", 0.875, 0.375, 0.3015], ["Si", 0.625, 0.625, 0.3015], ["Si", 0.875, 0.875, 0.3015], ["Si", 0.0, 0.0, 0.2585], ["Si", 0.25, 0.25, 0.2585], ["Si", 0.0, 0.5, 0.2585], ["Si", 0.25, 0.75, 0.2585], ["Si", 0.5, 0.0, 0.2585], ["Si", 0.75, 0.25, 0.2585], ["Si", 0.5, 0.5, 0.2585], ["Si", 0.75, 0.75, 0.2585], ["Si", 0.125, 0.375, 0.2154], ["Si", 0.375, 0.125, 0.2154], ["Si", 0.125, 0.875, 0.2154], ["Si", 0.375, 0.625, 0.2154], ["Si", 0.625, 0.375, 0.2154], ["Si", 0.875, 0.125, 0.2154], ["Si", 0.625, 0.875, 0.2154], ["Si", 0.875, 0.625, 0.2154], ["Si", 0.0, 0.25, 0.1723], ["Si", 0.25, 0.0, 0.1723], ["Si", 0.0, 0.75, 0.1723], ["Si", 0.25, 0.5, 0.1723], ["Si", 0.5, 0.25, 0.1723], ["Si", 0.75, 0.0, 0.1723], ["Si", 0.5, 0.75, 0.1723], ["Si", 0.75, 0.5, 0.1723], ["Si", 0.125, 0.125, 0.1292], ["Si", 0.375, 0.375, 0.1292], ["Si", 0.125, 0.625, 0.1292], ["Si", 0.375, 0.875, 0.1292], ["Si", 0.625, 0.125, 0.1292], ["Si", 0.875, 0.375, 0.1292], ["Si", 0.625, 0.625, 0.1292], ["Si", 0.875, 0.875, 0.1292], ["Si", 0.9959, 0.0034, 0.0846], ["Si", 0.2443, 0.258, 0.0853], ["Si", 0.9963, 0.5022, 0.0864], ["Si", 0.2454, 0.7563, 0.0872], ["Si", 0.4937, 0.001, 0.0847], ["Si", 0.7419, 0.2579, 0.0862], ["Si", 0.4989, 0.4979, 0.0862], ["Si", 0.7465, 0.7555, 0.0859], ["Si", 0.119, 0.3845, 0.041], ["Si", 0.3681, 0.1326, 0.0423], ["Si", 0.1132, 0.8668, 0.0402], ["Si", 0.3739, 0.6305, 0.0476], ["Si", 0.6197, 0.378, 0.0394], ["Si", 0.8635, 0.1322, 0.0448], ["Si", 0.6218, 0.8789, 0.0416], ["Si", 0.8656, 0.6226, 0.0446], ["Si", 0.9971, 0.2436, 0.0012], ["Si", 0.228, 0.0637, 0.9898], ["Si", 0.9981, 0.7279, 0.9996], ["Si", 0.2266, 0.5422, 0.0035], ["Si", 0.5049, 0.235, 0.998], ["Si", 0.7213, 0.0323, 0.9997], ["Si", 0.5181, 0.724, 0.0026], ["Si", 0.7314, 0.5216, 0.9974], ["O", 0.2802, 0.2985, 0.4715], ["O", 0.746, 0.7712, 0.5936], ["O", 0.4263, 0.2702, 0.9563], ["O", 0.8528, 0.5013, 0.5781], ["O", 0.1752, 0.1761, 0.8528], ["O", 0.4622, 0.9629, 0.6972], ["Hf", 0.3024, 0.2585, 0.9076], ["O", 0.7653, 0.2027, 0.7936], ["O", 0.4033, 0.3177, 0.7957], ["Hf", 0.0102, 0.4593, 0.6286], ["Hf", 0.7833, 0.0177, 0.8014], ["O", 0.4371, 0.5, 0.7101], ["Hf", 0.0642, 0.9223, 0.7778], ["O", 0.5698, 0.9981, 0.477], ["O", 0.1012, 0.1363, 0.9971], ["O", 0.8972, 0.3515, 0.4419], ["Sn", 0.2342, 0.2949, 0.689], ["O", 0.0459, 0.974, 0.9012], ["O", 0.0829, 0.8727, 0.7124], ["O", 0.672, 0.8084, 0.8989], ["Hf", 0.2658, 0.1825, 0.7945], ["O", 0.9075, 0.2872, 0.8674], ["O", 0.2014, 0.9203, 0.0006], ["Hf", 0.2696, 0.7347, 0.82], ["O", 0.8879, 0.095, 0.6222], ["O", 0.0605, 0.2263, 0.6682], ["O", 0.9744, 0.4759, 0.8038], ["O", 0.6216, 0.3617, 0.8322], ["O", 0.2765, 0.7491, 0.8905], ["Hf", 0.5643, 0.2158, 0.7842], ["O", 0.9339, 0.9965, 0.4743], ["O", 0.9151, 0.0779, 0.7128], ["O", 0.4551, 0.4801, 0.4699], ["O", 0.3578, 0.428, 0.882], ["O", 0.2119, 0.0216, 0.6594], ["Hf", 0.031, 0.0347, 0.6655], ["O", 0.6889, 0.5223, 0.6689], ["O", 0.5615, 0.7584, 0.738], ["O", 0.4064, 0.6022, 0.7982], ["O", 0.0961, 0.4632, 0.5746], ["O", 0.3833, 0.8607, 0.4488], ["Sn", 0.2337, 0.943, 0.8922], ["O", 0.603, 0.0483, 0.8259], ["Hf", 0.5082, 0.9086, 0.7842], ["Hf", 0.2806, 0.9282, 0.7064], ["O", 0.8232, 0.5195, 0.8642], ["O", 0.1085, 0.4618, 0.6833], ["O", 0.2105, 0.9279, 0.8299], ["Hf", 0.7384, 0.6001, 0.614], ["O", 0.7711, 0.0362, 0.5534], ["Sn", 0.561, 0.094, 0.8899], ["O", 0.9377, 0.6195, 0.6417], ["Hf", 0.8065, 0.2254, 0.5828], ["O", 0.7363, 0.5898, 0.793], ["Hf", 0.4849, 0.7786, 0.8984], ["Hf", 0.4672, 0.4605, 0.8329], ["O", 0.4527, 0.7677, 0.9602], ["Hf", 0.9942, 0.1279, 0.8644], ["O", 0.9597, 0.88, 0.6376], ["Sn", 0.7528, 0.0021, 0.4909], ["O", 0.8322, 0.0188, 0.866], ["O", 0.9157, 0.2766, 0.5384], ["Hf", 0.8571, 0.883, 0.9108], ["O", 0.4162, 0.0771, 0.7821], ["Hf", 0.9972, 0.6177, 0.8425], ["O", 0.6415, 0.2789, 0.5691], ["Sn", 0.9187, 0.413, 0.913], ["O", 0.144, 0.3582, 0.9151], ["Hf", 0.713, 0.6711, 0.8519], ["Sn", 0.2117, 0.5318, 0.9052], ["Sn", 0.3734, 0.6475, 0.7352], ["O", 0.4198, 0.9539, 0.9017], ["Hf", 0.9549, 0.7457, 0.6859], ["O", 0.1233, 0.1261, 0.4448], ["O", 0.4094, 0.1844, 0.8653], ["O", 0.2598, 0.6533, 0.4743], ["O", 0.6516, 0.974, 0.6454], ["O", 0.1729, 0.3161, 0.7568], ["O", 0.5891, 0.5506, 0.5846], ["O", 0.9387, 0.7819, 0.9572], ["O", 0.739, 0.1772, 0.4702], ["O", 0.1126, 0.6329, 0.9895], ["O", 0.6824, 0.8253, 0.8072], ["Hf", 0.5065, 0.395, 0.5819], ["O", 0.9802, 0.0681, 0.8056], ["O", 0.0779, 0.7564, 0.8076], ["O", 0.2012, 0.6065, 0.755], ["O", 0.6243, 0.6243, 0.9889], ["O", 0.6129, 0.1325, 0.9884], ["O", 0.0259, 0.5668, 0.9056], ["O", 0.8799, 0.8765, 0.7695], ["O", 0.9364, 0.2767, 0.9565], ["O", 0.9341, 0.6393, 0.7371], ["O", 0.5071, 0.2193, 0.721], ["O", 0.444, 0.8189, 0.8349], ["Sn", 0.882, 0.2498, 0.6932], ["O", 0.3009, 0.5241, 0.9597], ["Hf", 0.9617, 0.4482, 0.5318], ["O", 0.7049, 0.2318, 0.6766], ["Hf", 0.7908, 0.3934, 0.7979], ["O", 0.7942, 0.4821, 0.9539], ["O", 0.9017, 0.371, 0.7388], ["O", 0.4827, 0.3484, 0.6399], ["O", 0.7833, 0.9855, 0.957], ["O", 0.1837, 0.5769, 0.8445], ["Hf", 0.2874, 0.4697, 0.4948], ["Hf", 0.7551, 0.7358, 0.7534], ["Hf", 0.0684, 0.4818, 0.7473], ["O", 0.1936, 0.0476, 0.753], ["O", 0.7603, 0.8221, 0.4748], ["O", 0.6523, 0.3767, 0.754], ["O", 0.2527, 0.0841, 0.9389], ["O", 0.3311, 0.8253, 0.7642], ["O", 0.6515, 0.0194, 0.7504], ["O", 0.5461, 0.6095, 0.8712], ["Hf", 0.5759, 0.3962, 0.6933], ["O", 0.7806, 0.7822, 0.6919], ["O", 0.8874, 0.5513, 0.4842], ["O", 0.8758, 0.3352, 0.6335], ["O", 0.3524, 0.4302, 0.5497], ["Sn", 0.6032, 0.0853, 0.6928], ["Sn", 0.5407, 0.7957, 0.6667], ["Sn", 0.7988, 0.9341, 0.6086], ["O", 0.3328, 0.7577, 0.6849], ["O", 0.6303, 0.6303, 0.4446], ["O", 0.8816, 0.7548, 0.8632], ["O", 0.0912, 0.4598, 0.4792]]}, "structure_after_r2scan": {"lattice_angstrom": [[10.88, 0.0, 0.0], [0.0, 10.88, 0.0], [0.0, 0.0, 31.57]], "sites_fractional": [["Si", 0.0138, 0.0235, 0.433], ["Si", 0.2216, 0.2294, 0.4347], ["Si", 0.9487, 0.4934, 0.4448], ["Si", 0.2863, 0.7487, 0.4385], ["Si", 0.488, 0.9636, 0.4366], ["Si", 0.7845, 0.2535, 0.4291], ["Si", 0.5225, 0.5244, 0.4308], ["Si", 0.7241, 0.7354, 0.4352], ["Si", 0.1329, 0.3642, 0.3845], ["Si", 0.3766, 0.1199, 0.3937], ["Si", 0.1306, 0.8673, 0.3949], ["Si", 0.3816, 0.6263, 0.3851], ["Si", 0.6304, 0.3712, 0.3907], ["Si", 0.882, 0.1182, 0.3823], ["Si", 0.6223, 0.8697, 0.3866], ["Si", 0.8769, 0.6279, 0.3904], ["Si", 0.0007, 0.2507, 0.3424], ["Si", 0.2502, 0.9969, 0.3483], ["Si", 0.0039, 0.752, 0.3476], ["Si", 0.2509, 0.5015, 0.3451], ["Si", 0.4992, 0.2479, 0.3481], ["Si", 0.7473, 0.996, 0.3442], ["Si", 0.5004, 0.7507, 0.3425], ["Si", 0.7513, 0.4999, 0.3465], ["Si", 0.125, 0.125, 0.3015], ["Si", 0.375, 0.375, 0.3015], ["Si", 0.125, 0.625, 0.3015], ["Si", 0.375, 0.875, 0.3015], ["Si", 0.625, 0.125, 0.3015], ["Si", 0.875, 0.375, 0.3015], ["Si", 0.625, 0.625, 0.3015], ["Si", 0.875, 0.875, 0.3015], ["Si", 0.0, 0.0, 0.2585], ["Si", 0.25, 0.25, 0.2585], ["Si", 0.0, 0.5, 0.2585], ["Si", 0.25, 0.75, 0.2585], ["Si", 0.5, 0.0, 0.2585], ["Si", 0.75, 0.25, 0.2585], ["Si", 0.5, 0.5, 0.2585], ["Si", 0.75, 0.75, 0.2585], ["Si", 0.125, 0.375, 0.2154], ["Si", 0.375, 0.125, 0.2154], ["Si", 0.125, 0.875, 0.2154], ["Si", 0.375, 0.625, 0.2154], ["Si", 0.625, 0.375, 0.2154], ["Si", 0.875, 0.125, 0.2154], ["Si", 0.625, 0.875, 0.2154], ["Si", 0.875, 0.625, 0.2154], ["Si", 0.0, 0.25, 0.1723], ["Si", 0.25, 0.0, 0.1723], ["Si", 0.0, 0.75, 0.1723], ["Si", 0.25, 0.5, 0.1723], ["Si", 0.5, 0.25, 0.1723], ["Si", 0.75, 0.0, 0.1723], ["Si", 0.5, 0.75, 0.1723], ["Si", 0.75, 0.5, 0.1723], ["Si", 0.125, 0.125, 0.1292], ["Si", 0.375, 0.375, 0.1292], ["Si", 0.125, 0.625, 0.1292], ["Si", 0.375, 0.875, 0.1292], ["Si", 0.625, 0.125, 0.1292], ["Si", 0.875, 0.375, 0.1292], ["Si", 0.625, 0.625, 0.1292], ["Si", 0.875, 0.875, 0.1292], ["Si", 0.998, 0.0024, 0.0852], ["Si", 0.2494, 0.2546, 0.0856], ["Si", 0.9976, 0.5001, 0.0859], ["Si", 0.2458, 0.755, 0.0872], ["Si", 0.497, 0.9998, 0.0847], ["Si", 0.7467, 0.2549, 0.0859], ["Si", 0.4983, 0.4995, 0.0857], ["Si", 0.749, 0.7518, 0.0856], ["Si", 0.1273, 0.383, 0.0426], ["Si", 0.3719, 0.1302, 0.0418], ["Si", 0.1133, 0.8667, 0.0415], ["Si", 0.3761, 0.6349, 0.0462], ["Si", 0.6214, 0.376, 0.0407], ["Si", 0.8742, 0.1331, 0.0443], ["Si", 0.629, 0.88, 0.0419], ["Si", 0.8663, 0.6185, 0.0429], ["Si", 0.009, 0.2478, 0.0016], ["Si", 0.2328, 0.062, 0.9884], ["Si", 0.0025, 0.7255, 0.9989], ["Si", 0.2298, 0.5399, 0.004], ["Si", 0.519, 0.2265, 0.9986], ["Si", 0.7371, 0.0271, 0.9999], ["Si", 0.5198, 0.7337, 0.0022], ["Si", 0.7234, 0.5203, 0.9963], ["O", 0.2632, 0.2998, 0.4764], ["O", 0.7604, 0.7658, 0.591], ["O", 0.4525, 0.2616, 0.9549], ["O", 0.8654, 0.4944, 0.5767], ["O", 0.2188, 0.1476, 0.8519], ["O", 0.4809, 0.9552, 0.6998], ["Hf", 0.3449, 0.2336, 0.9039], ["O", 0.7785, 0.201, 0.79], ["O", 0.41, 0.317, 0.794], ["Hf", 0.0285, 0.4592, 0.6213], ["Hf", 0.8071, 0.0173, 0.7961], ["O", 0.4551, 0.494, 0.7078], ["Hf", 0.0858, 0.9092, 0.7763], ["O", 0.5691, 0.0011, 0.477], ["O", 0.1074, 0.1406, 0.9889], ["O", 0.8972, 0.3518, 0.4353], ["Sn", 0.2462, 0.2895, 0.6872], ["O", 0.067, 0.9743, 0.8997], ["O", 0.0983, 0.8611, 0.7106], ["O", 0.6886, 0.812, 0.8965], ["Hf", 0.278, 0.1736, 0.7886], ["O", 0.9215, 0.2713, 0.8717], ["O", 0.1993, 0.9219, 0.0022], ["Hf", 0.2869, 0.7307, 0.8224], ["O", 0.9064, 0.0849, 0.6205], ["O", 0.0805, 0.2053, 0.6694], ["O", 0.9928, 0.4689, 0.8019], ["O", 0.6377, 0.3677, 0.8294], ["O", 0.2993, 0.771, 0.8886], ["Hf", 0.5737, 0.2166, 0.7881], ["O", 0.9306, 0.9898, 0.4729], ["O", 0.9219, 0.0677, 0.7111], ["O", 0.439, 0.477, 0.4686], ["O", 0.3727, 0.4153, 0.883], ["O", 0.2268, 0.9995, 0.6551], ["Hf", 0.0477, 0.0194, 0.6653], ["O", 0.7077, 0.5111, 0.6666], ["O", 0.5757, 0.7458, 0.7373], ["O", 0.4102, 0.5921, 0.7986], ["O", 0.1082, 0.4653, 0.5636], ["O", 0.3815, 0.8622, 0.4493], ["Sn", 0.2539, 0.9533, 0.8867], ["O", 0.6277, 0.0431, 0.8211], ["Hf", 0.526, 0.9027, 0.7807], ["Hf", 0.2986, 0.9166, 0.7032], ["O", 0.8297, 0.5101, 0.8614], ["O", 0.1176, 0.4462, 0.6773], ["O", 0.2223, 0.9189, 0.8255], ["Hf", 0.7504, 0.5959, 0.6127], ["O", 0.7783, 0.0308, 0.5531], ["Sn", 0.6063, 0.0879, 0.8865], ["O", 0.9534, 0.6133, 0.6381], ["Hf", 0.8201, 0.2156, 0.5823], ["O", 0.7589, 0.5901, 0.7914], ["Hf", 0.4979, 0.7873, 0.8962], ["Hf", 0.478, 0.4549, 0.8339], ["O", 0.4656, 0.7839, 0.9586], ["Hf", 0.0174, 0.1208, 0.8628], ["O", 0.9729, 0.8693, 0.6357], ["Sn", 0.7519, 0.0007, 0.4914], ["O", 0.8575, 0.0124, 0.862], ["O", 0.924, 0.2673, 0.5362], ["Hf", 0.8708, 0.8802, 0.909], ["O", 0.4322, 0.0733, 0.7821], ["Hf", 0.0132, 0.6053, 0.843], ["O", 0.6573, 0.2734, 0.5675], ["Sn", 0.891, 0.4069, 0.912], ["O", 0.1776, 0.3069, 0.9144], ["Hf", 0.7255, 0.6711, 0.8501], ["Sn", 0.2115, 0.4827, 0.9064], ["Sn", 0.3855, 0.636, 0.7349], ["O", 0.4468, 0.97, 0.8933], ["Hf", 0.9703, 0.7358, 0.6835], ["O", 0.1196, 0.1239, 0.4454], ["O", 0.4753, 0.2049, 0.8611], ["O", 0.2578, 0.6574, 0.4769], ["O", 0.6651, 0.9708, 0.6435], ["O", 0.1823, 0.3052, 0.753], ["O", 0.6044, 0.5425, 0.5826], ["O", 0.95, 0.7763, 0.9551], ["O", 0.7434, 0.1768, 0.4699], ["O", 0.1155, 0.6297, 0.9907], ["O", 0.7002, 0.8189, 0.8061], ["Hf", 0.5207, 0.3872, 0.5808], ["O", 0.0079, 0.0654, 0.8029], ["O", 0.0969, 0.7381, 0.8059], ["O", 0.2134, 0.5868, 0.7474], ["O", 0.6208, 0.6275, 0.9906], ["O", 0.6271, 0.1259, 0.989], ["O", 0.0312, 0.5271, 0.9052], ["O", 0.9034, 0.867, 0.7696], ["O", 0.9374, 0.3064, 0.9625], ["O", 0.9486, 0.6269, 0.7337], ["O", 0.5373, 0.2084, 0.7231], ["O", 0.4641, 0.8145, 0.8313], ["Sn", 0.9021, 0.2405, 0.6894], ["O", 0.2986, 0.5145, 0.9596], ["Hf", 0.9582, 0.4403, 0.5274], ["O", 0.7241, 0.2248, 0.6727], ["Hf", 0.8024, 0.3939, 0.7926], ["O", 0.7644, 0.4823, 0.9492], ["O", 0.913, 0.3628, 0.7351], ["O", 0.4983, 0.3389, 0.6384], ["O", 0.8006, 0.9812, 0.9569], ["O", 0.1992, 0.5782, 0.8524], ["Hf", 0.2773, 0.4716, 0.4994], ["Hf", 0.7707, 0.7345, 0.752], ["Hf", 0.0743, 0.4752, 0.7429], ["O", 0.212, 0.0372, 0.7481], ["O", 0.7549, 0.819, 0.4755], ["O", 0.6644, 0.3823, 0.752], ["O", 0.2809, 0.0692, 0.9393], ["O", 0.3411, 0.8124, 0.7626], ["O", 0.6825, 0.9855, 0.7459], ["O", 0.5575, 0.613, 0.8696], ["Hf", 0.5928, 0.3883, 0.6915], ["O", 0.7974, 0.7739, 0.6899], ["O", 0.8609, 0.5378, 0.4835], ["O", 0.9054, 0.3264, 0.63], ["O", 0.3638, 0.4276, 0.55], ["Sn", 0.6288, 0.0754, 0.6932], ["Sn", 0.5536, 0.7833, 0.6676], ["Sn", 0.8118, 0.927, 0.6081], ["O", 0.3541, 0.7462, 0.6831], ["O", 0.6225, 0.6283, 0.4451], ["O", 0.8994, 0.7418, 0.8648], ["O", 0.078, 0.4723, 0.4722]]}, "definitions": "The barrier for holes is the channel's valence edge less the insulator's, and that for electrons is the insulator's conduction edge less the channel's. By our own rule, the glass's valence edge passes over one filled level for every 20 anions, which in oxides usually puts it 0.2 to 0.7 eV under the highest, and with nitrogen can put it further. Its conduction edge passes over up to as many empty levels that are spread over fewer than ten atoms.", "run_times": ["r²SCAN and HSE06 on the channel's crystal in our DFT code (8 atoms): 26 s on 16 vCPUs (Intel Xeon).", "melt, quench and vibrations of the glass with PET-MAD, 6 runs (102 atoms): 1,607 to 2,035 s each on 4 vCPUs (AMD EPYC).", "r²SCAN relaxation of the glass in our DFT code, 6 runs (102 atoms): 215 to 489 s each on 16 vCPUs (AMD EPYC, Intel Xeon).", "levels of the glass in our DFT code, once with HSE06 and twice with dielectric-dependent PBE0, 6 runs (102 atoms): 404 to 1,233 s each on 16 vCPUs (AMD EPYC, Intel Xeon).", "melt and quench of the insulator on the channel with PET-MAD, 10 runs (215 atoms): 944 to 1,228 s each on 16 vCPUs (AMD EPYC).", "r²SCAN relaxation of the stack in our DFT code, 10 runs (215 atoms): 162 to 614 s each on 16 vCPUs (AMD EPYC, Intel Xeon)."]}